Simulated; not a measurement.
{"formula": "W", "space_group": "Im-3m", "property": "phonon-limited electrical resistivity", "method": {"name": "Harmonic phonons and their coupling to the electrons by linear response in r²SCAN, without spin–orbit coupling, and then the Boltzmann equation, whose result our own script scales to the converged plasma energy", "program": "dft", "known_error": "In our tests it gave 0.8 to 1.4 times the measured resistivities of 15 elements, and over twice that of Cd."}, "notes": ["The mesh of phonons stands for a supercell 14 Å wide. The electrons' smearing of 0.4 eV, with which the phonons were calculated, can hide a weak charge-density wave.", "The wire is a square one, whose walls scatter every electron diffusely.", "Spin–orbit coupling is left out, which may matter with W.", "In our tests on 20 superconductors, λ in r²SCAN was typically 1.5 times the value inferred from experiment."], "caution": "Some of these results are doubtful; see the notes after them.", "structure": {"cell": {"a": 3.169}, "sites": [["W", "2a", 0, 0, 0]], "relaxed_in": "r²SCAN", "starting_structure": "a measured one from the Crystallography Open Database"}, "values": {"resistivity_300K_microohm_cm": 5.1, "resistivity_rise_300K_percent_per_K": 0.37, "resistivity_77K_microohm_cm": 0.66, "resistivity_of_8nm_wire_along_best_of_three_axes_300K_microohm_cm": 18, "current_weighted_mean_free_path_300K_nm": 19, "drude_lifetime_300K_fs": 17, "electronic_thermal_conductivity_by_wiedemann_franz_300K_W_per_m_K": 140, "plasma_energy_eV": 7.5, "root_mean_square_fermi_speed_1e6_m_per_s": 0.97, "states_of_both_spins_at_fermi_level_per_eV_per_atom": 0.37, "electron_phonon_coupling_lambda": 0.26, "transport_electron_phonon_coupling": 0.26, "phonon_energy_below_which_half_of_the_transport_coupling_lies_meV": 20}, "measured": ["The measured resistivity is 5.28 μΩ cm, at 293 K (quoted by Wikipedia).", "A measured resistivity includes scattering by defects, and in a magnet by spins.", "Measured: electron–phonon coupling constant 0.26 (femtosecond pump-probe reflectivity).", "Measured: electron–phonon coupling constant 0.28 (by McMillan's formula).", "Measured: electron–phonon coupling constant 0.25 (bcc).", "Measured: plasma energy 7 eV (infrared surface-wave interferometry).", "Measured: plasma energy 6.4 eV.", "Measured: resistivity 5.5 μΩ cm (bulk value).", "Measured: resistivity 5.5 μΩ cm (293 K).", "Measured: resistivity 5.51 μΩ cm (wire-table value)."], "ground_state": {"method": "r²SCAN", "program": "dft", "energy_above_hull_meV_per_atom": 0, "magnetic_order": "none"}, "notes_on_the_results": {"notes": ["In μΩ cm, the resistivity is 1207 times the transport coupling, λ_tr, over the square of the plasma energy in eV, times 0.95 for how fully 300 K excites the phonons, and times 0.96 for the rest: the current favours the states that scatter least, and the bands change within kT of the Fermi level. The rise with temperature and the value at 77 K are by Ziman's formula, which at 77 K lay 10 to 80% above the full Boltzmann equation in our tests.", "The mean free path isn't scaled to the converged plasma energy, and its convergence with the mesh for the Fermi surface wasn't checked. With an eighth of the points on the mesh for the Fermi surface, the resistivity comes out 4% higher, and the wire's differs by under 1%. The full mesh's density of states is within 3% of the converged one. The phonons' own mesh wasn't refined. The phonons were calculated directly at none of the wavevectors that would double the primitive cell, so an instability there could be missed."]}, "run_times": {"this_property": ["r²SCAN single point (1 atom, 9×9×9 k-mesh): 1 s on 4 vCPUs (AMD EPYC).", "r²SCAN relaxation, 2 runs (1 atom, 4 steps): 9 s (18×18×18 k-mesh) and 15 s (24×24×24 k-mesh) on 4 vCPUs.", "r²SCAN DFPT electron–phonon coupling with its ground state, Boltzmann resistivity and Eliashberg equations (1 atom, 15×15×15 k-mesh, 5×5×5 q-mesh, 42×42×42 fine k- and q-mesh): 3.1 min on 16 vCPUs (AMD EPYC).", "Together these used 52 vCPU-minutes."]}}